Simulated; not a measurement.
{"formula": "RbNaZrS3", "space_group": "C2/c", "property": "effective masses", "method": {"name": "r²SCAN+rVV10 without spin–orbit coupling or phonons, as the bare bands' conductivity masses, averaged over each edge's carriers at 300 K", "program": "The DFT code and BoltzTraP2 26.3.1", "known_error": "In our tests against HSE06 with spin–orbit coupling, r²SCAN's mean masses were 8% off for the electrons of 12 semiconductors and 13% off for the holes of nine, which were mostly too light."}, "notes": ["A carrier's mass is the harmonic mean over directions.", "The distance to the next band is the least at one k-point, among the states within 0.1 eV of the edge.", "Coordinates of k are in the reciprocal axes of the conventional cell.", "The remaining notes are on the crystal's structure and ground state.", "The gap in r²SCAN+rVV10 is typically 20 to 30% too narrow, by our tests."], "values": {"electron_mass_mₑ": 1.7, "electron_masses_by_direction_mₑ": {"along [10−1]": 0.88, "at 3° from [101]": 2.9, "along b": 4.3}, "electron_density_of_states_mass_mₑ": 3.0, "effective_density_of_conduction_states_at_300_K_per_cm3": 1.3e+20, "conduction_bottom_at": "near k = (0.16, 0.99, 0.21)", "distance_to_the_next_conduction_band_eV": 0.55, "hole_mass_mₑ": 1.1, "hole_masses_by_direction_mₑ": {"along [10−1]": 0.69, "along [101]": 1.1, "along b": 2.9}, "hole_density_of_states_mass_mₑ": 1.1, "effective_density_of_valence_states_at_300_K_per_cm3": 2.9e+19, "valence_top_at": "Γ", "distance_to_the_next_valence_band_eV": 0.06}, "structure": {"cell": {"a": 7.032, "b": 13.678, "c": 6.835, "beta": 101.37}, "sites": [["Rb", "4e", 0, 0.2437, 0.25], ["Na", "4e", 0, 0.9249, 0.25], ["Zr", "4e", 0, 0.5544, 0.25], ["S", "4e", 0, 0.727, 0.25], ["S", "8f", 0.2329, 0.4599, 0.5011]], "relaxed_in": "r²SCAN+rVV10", "starting_structure": "a calculated one, made by putting other elements into a structure from the Materials Project or the Crystallography Open Database and relaxing it with the learned potential PET-OMat"}, "ground_state": {"method": "r²SCAN+rVV10", "program": "dft", "energy_above_hull_meV_per_atom": 34, "magnetic_order": "none"}, "run_times": {"this_property": ["r²SCAN+rVV10 single point with band energies, 5 runs (12 atoms, 32 k-points): from 6 s (bands at 63 k-points) to 13 s (bands at 320 k-points) on 16 vCPUs (AMD EPYC), summing to 50 s.", "r²SCAN+rVV10 single point with band energies (12 atoms, 32 k-points, bands at 1 k-point): 6 s on 4 vCPUs (AMD EPYC).", "BoltzTraP2, band interpolation and Boltzmann transport (12 atoms, 5 bands, 569 irreducible k-points): 5 s on 4 vCPUs (Intel Xeon).", "Together these used 14 vCPU-minutes."]}}